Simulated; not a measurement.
{"formula": "NiCr2O4", "space_group": "Cm", "property": "the elastic constants, and the bulk, shear and Young's moduli, in a hybrid", "method": {"name": "small strains in a hybrid, starting from the crystal as relaxed in r²SCANh", "program": "dft", "run_in": "r²SCANh", "as_run": ["The DFT code strained the relaxed crystal in r²SCANh. Its stresses aren't corrected for its coarse k-mesh, since we make no such correction for a magnetic insulator."], "by_quantity": ["bulk modulus: r²SCANh, Hill's mean", "elastic constant C₁₁, elastic constant C₁₂, elastic constant C₁₃, elastic constant C₃₃, elastic constant C₄₄, elastic constant C₆₆: r²SCANh; in the listed cell's axes, as a mean over any domains of the calculated Imma structure"], "in_general": "The crystal is strained slightly along each independent direction, in the hybrid that relaxed it and its own magnetic order. Each cell's atoms are relaxed on a coarse k-mesh, and r²SCAN's change of stress on a fine one corrects for that, except in a magnetic or correlated insulator, or where a strain nearly closes r²SCAN's gap. The moduli are Hill's means at 0 K. The DFT code relaxes the crystal and each strained cell's atoms, and gives the stresses. Our own scripts combine them and fit the constants."}, "notes": ["The DFT code strained the relaxed crystal in r²SCANh. Its stresses aren't corrected for its coarse k-mesh, since we make no such correction for a magnetic insulator."], "values": {"bulk_modulus_in_GPa": 196, "shear_modulus_in_GPa": 67, "Young's_modulus_in_GPa": 179}, "structure": {"cell": {"a": 10.012, "b": 5.859, "c": 6.042, "beta": 126.51}, "sites": [["Ni", "2a", 0, 0, 0], ["Ni", "2a", 0.2701, 0, 0.773], ["Cr", "2a", 0.6332, 0, 0.386], ["Cr", "2a", 0.6361, 0, 0.8891], ["Cr", "4b", 0.3844, 0.2506, 0.3868], ["O", "2a", 0.3894, 0, 0.1745], ["O", "2a", 0.3908, 0, 0.6109], ["O", "2a", 0.8792, 0, 0.5999], ["O", "2a", 0.8803, 0, 0.1641], ["O", "4b", 0.1303, 0.275, 0.6335], ["O", "4b", 0.1375, 0.2765, 0.1406]], "relaxed_in": "r²SCANh", "starting_structure": "a measured one from the Crystallography Open Database"}, "notes_on_the_results": {"notes": ["Elastic constants in GPa (atoms relaxed under strains of about 1%, x along a and y in the plane of a and b): C₁₁ = 275, C₁₂ = 138, C₁₃ = 162, C₂₂ = 338, C₂₃ = 141, C₃₃ = 332, C₄₄ = 62.3, C₅₅ = 49.3, C₆₆ = 76.4, C₁₅ = −31.1, C₂₅ = 0.6, C₃₅ = −39.7, C₄₆ = 18.7.", "A polycrystal, by Hill's mean: bulk modulus 196 GPa, shear modulus 66.5 GPa, Young's modulus 179 GPa, Poisson's ratio 0.35."]}, "run_times": {"this_calculation": ["r²SCANh relaxation in a fixed cell for the elastic constants, 9 runs (28 atoms, 24 k-points, spin-polarised): from 91 s (2 steps) to 2.6 min (5 steps) on 16 vCPUs (AMD EPYC), summing to 19 min."]}}